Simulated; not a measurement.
{"formula": "BaCuPuSe4", "space_group": "P2_1/m", "property": "relaxed structure and formation energy", "method": {"name": "r²SCAN+rVV10", "program": "dft", "known_error": "On compounds of Pa to Cm in our tests, with or without rVV10, it missed over 50 measured formation enthalpies by 0.07 to 0.08 eV per atom and 147 volumes by 2.2% on average."}, "notes": ["A learned potential took the relaxation's first steps, and DFT finished it. No distortion of lower symmetry was looked for, except any that an order of spins or orbitals brings, so the crystal may be unstable against one.", "The values with spin–orbit coupling rest on a further run, with no atom moved and the spins started along c. All the others leave it out. With Pa to Cm we haven't tested the coupling's effect on the formation energy against measurement, and it can differ much between functionals and between programs.", "The hull is built from a list of measured and predicted phases of these elements, in the same method. Most of those were relaxed by a learned potential and then loosely by DFT, which in a few left the potential's cell as it was.", "In our tests the cohesive energies of 22 transition metals missed by 0.4 eV per atom on average, and a compound carries its elements' errors in proportion.", "In our tests the cohesive energies of Th to Cm missed by up to 1 eV per atom.", "The density takes Pu's mass number as 244.", "The states at the Fermi level are averaged over about 0.1 eV.", "A label such as Se1 counts that element's sites, in the structure's order.", "The formation energy is relative to bcc Ba, fcc Cu, distorted δ-Pu (not its usual form, antiferromagnetic in r²SCAN+rVV10, unlike the real metal) and trigonal Se.", "Our list of phases has no other structure of this formula, so none was compared.", "A partly filled 5f shell has several states in r²SCAN, and a calculation can end in one that is up to 0.1 eV per atom above the lowest, with another gap and another ranking of the magnetic orders.", "The moments on plutonium are the spins alone, without the orbital moment, which opposes the spin and is usually as large or larger. The real moments on plutonium, and their order, may be quite different, or they may vanish. With five 5f electrons plutonium's real moment is about 1 μB at most, and with six it is zero, so a larger spin here doesn't mean a larger real moment.", "Plutonium has no stable isotope, so this crystal is radioactive.", "r²SCAN puts the filled 5f levels of plutonium too high and the empty ones too low, which can close a gap, and then makes its magnetic order unreliable.", "r²SCAN+rVV10 can give a metal moments that are too large, or that the real one lacks, and can choose the wrong order."], "caution": "Some of these results are doubtful; see the notes after them.", "values": {"formation_energy_eV_per_atom": -1.465, "energy_above_hull_meV_per_atom": 24, "cohesive_energy_eV_per_atom": 4.45, "band_gap_eV": 0.0, "states_at_fermi_level_per_eV_per_atom": 0.35, "unenhanced_sommerfeld_coefficient_mJ_per_K2_per_mol_of_atoms": 0.82, "density_g_per_cm3": 7.15, "volume_Å3_per_atom": 25.25, "magnetic_order": "ferromagnetic", "kind_of_order_is_decided_in_this_method": false, "net_moment_μB_per_formula_unit": 4.36, "formation_energy_with_spin_orbit_eV_per_atom": -1.466, "band_gap_with_spin_orbit_eV": 0.0, "states_at_fermi_level_with_spin_orbit_per_eV_per_atom": 0.3, "dimensions_of_bonding": 3, "is_polar": false, "nearest_neighbours_Å": {"Cu–Se": 2.36, "Pu–Se": 2.86, "Ba–Se": 3.18}, "neighbours": {"Ba": "8 Se at 3.18 to 3.42 Å", "Cu": "4 Se (2 at 2.36 and 2 at 2.40 Å) and 1 Pu at 3.19 Å [CuSe₄, with angles of 79, 106, 119 and 121°]", "Pu": "8 Se at 2.86 to 3.09 Å and 1 Cu at 3.19 Å", "Se1": "1 Cu at 2.36 Å, 3 Pu (1 at 2.89 and 2 at 3.09 Å) and 1 Ba at 3.27 Å", "Se2": "1 Cu at 2.36 Å, 1 Pu at 2.86 Å and 3 Ba (2 at 3.18 and 1 at 3.21 Å)", "Se3": "1 Cu at 2.40 Å, 1 Se at 2.78 Å, 2 Pu at 3.04 and 3.06 Å and 2 Ba at 3.38 and 3.42 Å"}, "shortest_distances_of_other_pairs_Å": {"Ba–Cu": 3.71}, "lowest_mixture_of_other_formulas": [{"formula": "Ba2Cu2PuSe5", "space_group": "C2/m", "share_of_atoms": 0.667, "formation_energy_eV_per_atom": -1.575, "structure_is_by_analogy": true}, {"formula": "Pu2Se5", "space_group": "P4_2/nmc", "share_of_atoms": 0.267, "formation_energy_eV_per_atom": -1.448, "structure_is_by_analogy": true}, {"formula": "BaSe3", "space_group": "P-42_1m", "share_of_atoms": 0.038, "formation_energy_eV_per_atom": -1.266, "structure_is_from": "the Materials Project"}, {"formula": "CuSe2", "space_group": "Pnnm", "share_of_atoms": 0.029, "formation_energy_eV_per_atom": -0.147, "structure_is_from": "the Materials Project"}], "energy_above_that_mixture_meV_per_atom": 24}, "structure": {"cell": {"a": 7.075, "b": 5.84, "c": 8.982, "beta": 107.71}, "sites": [["Ba", "2e", 0.245, 0.25, 0.4381], ["Cu", "2e", 0.7553, 0.25, 0.8177], ["Pu", "2e", 0.2279, 0.25, 0.9386], ["Se", "2e", 0.9199, 0.25, 0.0894], ["Se", "2e", 0.9376, 0.25, 0.6373], ["Se", "4f", 0.4836, 0.5117, 0.7795]], "relaxed_in": "r²SCAN+rVV10", "before_relaxation": {"source": "a calculated one from the Alexandria database", "space_group": "P2_1/m", "cell": {"a": 7.18, "b": 5.867, "c": 9.061, "beta": 107.15}, "sites": [["Ba", "2e", 0.2429, 0.25, 0.437], ["Cu", "2e", 0.7538, 0.25, 0.8176], ["Pu", "2e", 0.2309, 0.25, 0.9416], ["Se", "2e", 0.9207, 0.25, 0.0869], ["Se", "2e", 0.9453, 0.25, 0.6438], ["Se", "4f", 0.4826, 0.5108, 0.7825]]}}, "notes_on_the_results": {"notes": ["Through its 8 Se, Ba shares faces with 2 Pu, edges with 4 Ba, 3 Cu and 2 Pu, and corners with 2 Ba, 2 Cu and 4 Pu. Through its 4 Se, Cu shares edges with 3 Ba and 4 Pu, and corners with 2 Ba. Through its 8 Se, Pu shares faces with 2 Ba, edges with 2 Ba, 4 Cu and 4 Pu, and corners with 4 Ba and 2 Pu.", "The magnetic order is undecided, since an order that lay near or below parallel spins in rougher runs has no final run on this structure.", "A distortion to a lower symmetry strains the crystal by up to 0.5% and shifts atoms by up to 0.07 Å, which is averaged out in the structure that is given. Before that averaging, Pu has 8 Se at 2.86 to 3.13 Å."]}, "run_times": {"relaxation_and_ground_state": ["The learned potential PET-OMat, first guess at the structure, which DFT may not use (14 atoms): 12 s on 4 vCPUs (AMD EPYC).", "r²SCAN+rVV10 single point (14 atoms, 24 k-points, spin-polarised): 12 min on 4 vCPUs (Intel Xeon).", "r²SCAN+rVV10 single point, 17 runs (spin-polarised): from 1.7 min (14 atoms, 144 k-points, light settings) to 13 min (28 atoms, 72 k-points, light settings) on 16 vCPUs, summing to 75 min.", "r²SCAN+rVV10 single point, 2 runs (28 atoms, 72 k-points, spin-polarised, light settings): 21 to 31 min each on 32 vCPUs (Intel Xeon).", "r²SCAN+rVV10 relaxation, 3 runs (spin-polarised): from 7.6 min (14 atoms, 120 k-points, 8 steps) to 80 min (28 atoms, 140 k-points, 6 steps) on 16 vCPUs (Intel Xeon), summing to 2.8 h.", "r²SCAN+rVV10 relaxation (28 atoms, 60 k-points, spin-polarised, 8 steps): 74 min on 32 vCPUs (Intel Xeon).", "r²SCAN+rVV10 single point, with its SCF unconverged, 2 runs (28 atoms, 72 k-points, spin-polarised, light settings): 11 to 26 min each on 16 vCPUs (Intel Xeon).", "r²SCAN+rVV10 relaxation, with its SCF unconverged (28 atoms, 60 k-points, spin-polarised): 10 min on 16 vCPUs (Intel Xeon).", "r²SCAN+rVV10 single point with band energies (14 atoms, 280 k-points, bands at 292 k-points, spin-polarised): 8.3 min on 32 vCPUs (AMD EPYC).", "r²SCAN+rVV10 single point with density of states (14 atoms, 60 k-points, 480-point k-mesh for the density of states, spin-polarised): 3.9 min on 16 vCPUs (Intel Xeon).", "r²SCAN+rVV10+SOC single point with density of states (14 atoms, 60 k-points, 480-point k-mesh for the density of states): 26 min on 16 vCPUs (Intel Xeon).", "Together these used 157 vCPU-hours."]}}